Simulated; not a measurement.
{"formula": "ErFe5P3", "space_group": "Pnma", "property": "electric field gradients and quadrupole couplings", "method": {"name": "r²SCAN", "program": "our DFT code", "known_error": "In our tests on 74 crystals, none a known magnet or with a U, 83 quadrupole couplings lay typically 10% from the measured ones, but small ones can be far off, and in four salts with nearly degenerate d orbitals Fe's Mössbauer splittings were mostly 1.6 to 3 times too large."}, "notes": ["The gradients are for atoms at rest. Vzz is the tensor's principal value of largest size. A site's number counts its element's sites in the structure's order.", "The gradients are those of the magnetic state, whose order, uneven filling of the orbitals or slight distortion can give a site a gradient or an asymmetry that the structure's symmetry forbids. Where it makes a site's atoms differ, the largest is given.", "In our tests on five metals of lanthanides with 4f in the core, each relaxed in both codes, our DFT code's and VASP's gradients at atoms other than the lanthanide and Pt differed by up to a quarter, and small ones and their asymmetries by more.", "The remaining notes are on the crystal's structure and ground state.", "Er is calculated as trivalent, with its 4f electrons held in the core, so their moment and levels are left out. Its PAW file is pslibrary's, regenerated with an added f projector that was set by agreement with VASP.", "r²SCAN puts the magnetic metals Cr, Fe and Co too low in energy beside many of their compounds, so one that has been made can seem unstable, most of all where that element is among its competing phases.", "r²SCAN can give a metal moments that are too large, or that the real one lacks, and can choose the wrong order."], "caution": "Some of these results are doubtful; see the notes after them.", "structure": {"cell": {"a": 12.247, "b": 3.606, "c": 10.703}, "sites": [["Er", "4c", 0.2079, 0.25, 0.0867], ["Fe", "4c", 0.1832, 0.25, 0.789], ["Fe", "4c", 0.1903, 0.25, 0.38], ["Fe", "4c", 0.4349, 0.25, 0.9632], ["Fe", "4c", 0.4763, 0.25, 0.2202], ["Fe", "4c", 0.4959, 0.25, 0.5891], ["P", "4c", 0.1165, 0.25, 0.5877], ["P", "4c", 0.3782, 0.25, 0.7615], ["P", "4c", 0.3795, 0.25, 0.4123]], "relaxed_in": "r²SCAN", "starting_structure": "a calculated one from the Materials Project"}, "values": {"sites": {"Er": {"Vzz_1e21_V_per_m2": null}, "Fe1": {"Vzz_1e21_V_per_m2": -1.12, "asymmetry": 0.45, "Vzz_axis": "at 27° to its shortest bond (to P)"}, "Fe2": {"Vzz_1e21_V_per_m2": -1.12, "asymmetry": 0.61, "Vzz_axis": "at 53° to its shortest bond (to P)"}, "Fe3": {"Vzz_1e21_V_per_m2": -1.44, "asymmetry": 0.28, "Vzz_axis": "at 61° to its shortest bond (to P)"}, "Fe4": {"Vzz_1e21_V_per_m2": -6.03, "asymmetry": 0.12, "Vzz_axis": "towards a neighbouring P"}, "Fe5": {"Vzz_1e21_V_per_m2": 1.8, "asymmetry": 0.44, "Vzz_axis": "along b"}, "P1": {"Vzz_1e21_V_per_m2": -1.63, "asymmetry": 0.59}, "P2": {"Vzz_1e21_V_per_m2": -1.9, "asymmetry": 0.72}, "P3": {"Vzz_1e21_V_per_m2": 0.94, "asymmetry": 0.06}}}, "ground_state": {"method": "r²SCAN", "program": "our DFT code", "energy_above_hull_meV_per_atom": 10, "magnetic_order_without_4f_moments": "antiferromagnetic"}, "notes_on_the_results": {"notes": ["In 10²¹ V/m², Vzz comes out as −2.85 (asymmetry 0.67) at Er. That isn't given as a value, since the 4f electrons are frozen as a round shell, which leaves out their own gradient.", "By Löwdin's projections, Fe3's d orbitals hold 6.91 electrons, and dxy + dx²−y² − (dxz + dyz)/2 − dz² is −0.10, with z along the axis of Vzz; Fe4's d orbitals hold 6.70 electrons, and dxy + dx²−y² − (dxz + dyz)/2 − dz² is −0.19, with z along the axis of Vzz; Fe5's d orbitals hold 6.83 electrons, and dxy + dx²−y² − (dxz + dyz)/2 − dz² is +0.05, with z along the axis of Vzz. These counts move charge from anions to cations, so they compare only between sites with like neighbours, and to about 0.03 electron. A positive imbalance makes Vzz more positive, but uneven p orbitals, which aren't counted, often outweigh it.", "At P1, P2 and P3, a coarser mesh of k-points may change the gradient by up to a quarter, or by 0.04 × 10²¹ V/m² where it is small."]}, "run_times": {"this_property": ["Our DFT code, r²SCAN single point with electric field gradients, 2 runs (36 atoms, spin-polarised): 2.8 min (108 k-points) and 4.7 min (240 k-points) on 16 vCPUs.", "Our DFT code, r²SCAN single point (36 atoms, 180 k-points, spin-polarised): 5.0 min on 16 vCPUs (AMD EPYC).", "Together these used 3.3 vCPU-hours."]}}